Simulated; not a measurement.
{"formula": "Ba4CaF10", "space_group": "I4/m", "property": "Seebeck coefficient against doping and temperature", "of": {"carriers": "holes"}, "method": {"name": "Boltzmann equation at a constant relaxation time, on r²SCAN's bands with spin–orbit coupling", "program": "The DFT code and BoltzTraP2 26.3.1", "known_error": "In our only tests with gaps over 1 eV in r²SCAN, on three oxides and TiCoSb, whose gaps reach 2.2 eV, it fell short of all 14 measured coefficients, typically by a third."}, "notes": ["BoltzTraP2 interpolated the bands from 64 k-points that symmetry leaves distinct, and misses further points near the edges by about 3 meV.", "Each mass is that of one parabolic band with as many holes and the same conductivity or Seebeck coefficient.", "The values without an axis are for grains of all orientations side by side.", "While one sign of carrier conducts, the coefficient depends on how the relaxation time changes with energy, and not on its length. The second set of values has scattering in proportion to the density of states, which in doped crystals missed measurements by more, nearly always falling short, and sometimes had the wrong sign.", "Doping only moves the Fermi level in the static crystal's bands, which is crude at 10²¹ per cm³. Phonon drag and polarons are left out, and whether the crystal can be so doped or so heated isn't calculated.", "The remaining notes are on the crystal's structure and ground state.", "The gap of a halide in r²SCAN is typically 25 to 35% too narrow, by our tests."], "caution": "Some of these results are doubtful; see the notes after them.", "structure": {"cell": {"a": 9.548, "c": 6.061}, "sites": [["Ba", "8h", 0.2044, 0.3981, 0], ["Ca", "2a", 0, 0, 0], ["F", "4d", 0, 0.5, 0.25], ["F", "16i", 0.0938, 0.1874, 0.2326]], "relaxed_in": "r²SCAN", "starting_structure": "a calculated one from the Alexandria database"}, "values": {"net_doping_per_cm3": [1e+18, 1e+19, 1e+20, 1e+21], "seebeck_coefficient_microvolt_per_K": {"300 K": [817, 618, 420, 221], "600 K": [872, 674, 476, 277], "900 K": [914, 717, 518, 320]}, "seebeck_coefficient_with_scattering_by_density_of_states_microvolt_per_K": {"300 K": [786, 587, 389, 194], "600 K": [856, 658, 460, 262], "900 K": [906, 709, 511, 313]}, "seebeck_coefficient_by_axis_microvolt_per_K": {"a": {"300 K": [824, 626, 428, 232], "600 K": [890, 692, 494, 296], "900 K": [935, 737, 539, 341]}, "c": {"300 K": [812, 614, 415, 214], "600 K": [859, 660, 462, 263], "900 K": [896, 698, 500, 302]}}, "conductivity_over_relaxation_time_1e18_per_ohm_m_s": {"300 K": [0.0017, 0.017, 0.17, 1.5], "600 K": [0.00085, 0.0085, 0.084, 0.8], "900 K": [0.00056, 0.0056, 0.056, 0.55]}, "conductivity_over_relaxation_time_by_axis_1e18_per_ohm_m_s": {"a": {"300 K": [0.00095, 0.0095, 0.094, 0.87], "600 K": [0.00054, 0.0054, 0.054, 0.52], "900 K": [0.0004, 0.004, 0.039, 0.39]}, "c": {"300 K": [0.0031, 0.031, 0.31, 2.8], "600 K": [0.0015, 0.015, 0.15, 1.4], "900 K": [0.0009, 0.009, 0.09, 0.86]}}, "fermi_level_below_the_valence_band_top_eV": {"300 K": [-0.2, -0.14, -0.08, -0.02], "600 K": [-0.46, -0.34, -0.22, -0.1], "900 K": [-0.73, -0.55, -0.37, -0.19]}, "conductivity_mass_in_electron_masses": {"300 K": [17, 17, 17, 18], "600 K": [33, 33, 33, 35], "900 K": [50, 50, 50, 52]}, "seebeck_mass_in_electron_masses": {"300 K": [12, 12, 12, 11], "600 K": [9.4, 9.4, 9.4, 9.1], "900 K": [8.7, 8.7, 8.7, 8.6]}, "highest_power_factor_over_relaxation_time_1e10_W_per_m_K2_s": {"300 K": 7.4, "600 K": 6.2, "900 K": 5.6}, "doping_at_that_power_factor_per_cm3": {"300 K": 1e+21, "600 K": 1e+21, "900 K": 1e+21}, "seebeck_coefficient_at_that_power_factor_microvolt_per_K": {"300 K": 221, "600 K": 277, "900 K": 320}, "gap_of_these_bands_eV": 7.33}, "ground_state": {"method": "r²SCAN", "program": "dft", "energy_above_hull_meV_per_atom": 31, "magnetic_order": "none"}, "notes_on_the_results": {"notes": ["The holes are so heavy that they may hop rather than move in bands, which the calculation assumes.", "The bands have a gap of 7.33 eV, against a gap of 7.34 eV without spin–orbit coupling.", "Within 0.3 eV of their top, the valence bands have maxima at a point near k = (0.04, 0.46, 0) (4 valleys), at the zone-boundary point k = (0.5, 0.5, 0.5) (one valley, 0.01 eV lower), at the zone-boundary point k = (0.5, 0, 0.5) (one valley, 0.03 eV lower), at the zone-boundary point k = (1, 0, 0) (one valley, 0.05 eV lower) and further off at other points. Here k is in the reciprocal axes of the conventional cell. Valleys with a barrier of under 15 meV between them count as one.", "The highest power factor is sought among the dopings of 10¹⁷ to 10²¹ per cm³ that give the coefficient the carriers' own sign, and leave the Fermi level within 0.5 eV of the gap. At 300, 600 and 900 K it is still rising at one of those limits."]}, "run_times": {"this_property": ["r²SCAN+SOC single point with band energies, 3 runs (15 atoms, 32 k-points): from 16 s (bands at 15 k-points) to 41 s (bands at 61 k-points) on 16 vCPUs (Intel Xeon), summing to 75 s.", "BoltzTraP2, band interpolation and Boltzmann transport (15 atoms, 30 bands, 64 irreducible k-points): 7 s on 4 vCPUs (AMD EPYC).", "BoltzTraP2, band interpolation and search for valleys (15 atoms, 30 bands, 64 irreducible k-points): 3 s on 4 vCPUs (AMD EPYC).", "Together these used 21 vCPU-minutes."]}}